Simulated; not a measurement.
{"formula": "BaSrCu2S2F2", "space_group": "P4mm", "property": "surface energy and band edges", "of": {"face": "(0 0 1)", "terminations": ["half a plane of Ba, with 2 F at 1.68 Å beneath it as cut", "half a plane of Ba, with S at 1.60 Å beneath it as cut"]}, "method": {"name": "r²SCAN on a slab", "program": "dft", "known_error": "We haven't tested such a face's values against measurement."}, "notes": ["The surface stress is rough: in our test on one face of a metal, it went from 0.8 to 1.9 N/m with the mesh and the thickness.", "The cut leaves half of one plane on each side, and a face that ends in a whole plane can have very different values.", "The cut breaks 12.4 Ba–F (2.61 Å) and 12.4 Ba–S (3.26 Å) bonds per nm², for the two new faces together.", "The slab's two sides differ, so its energy and stress are their means, and any pair of numbers is in the order of the terminations.", "The slab is bare and stoichiometric. A learned potential (PET-OMat) chose its cut and starting positions, from which r²SCAN relaxed it, with its middle held. A reconstruction may have been missed.", "The remaining notes are on the crystal's structure and ground state.", "r²SCAN puts Cu's and Ag's filled d levels too high, so such a compound's gap is typically 0.6 to 1.1 eV too narrow, and can close."], "caution": "Some of these results are doubtful; see the notes after them.", "structure": {"cell": {"a": 4.012, "c": 8.879}, "sites": [["Ba", "1a", 0, 0, 0], ["Sr", "1b", 0.5, 0.5, 0.3485], ["Cu", "2c", 0.5, 0, 0.6664], ["S", "1a", 0, 0, 0.5169], ["S", "1b", 0.5, 0.5, 0.8195], ["F", "2c", 0.5, 0, 0.1887]], "relaxed_in": "r²SCAN", "starting_structure": "a calculated one from the Open Quantum Materials Database", "slab": {"atoms": 48, "thickness_A": 26.6, "surface_cell": {"a": 5.67, "b": 5.67, "gamma": 90.0}}}, "values": {"mean_surface_energy_J_per_m2": 0.94, "ionisation_energy_eV": null, "electron_affinity_eV": null, "mean_tensile_surface_stress_averaged_over_directions_N_per_m": 0.0, "outer_atoms_move_out_from_slab_middle_A": [{"Ba": -0.32}, {"Ba": -0.54}]}, "ground_state": {"method": "r²SCAN", "program": "dft", "energy_above_hull_meV_per_atom": 8, "magnetic_order": "none"}, "notes_on_the_results": {"notes": ["Those differ slightly, which adds to the error of any difference between the runs, and can by itself fail a check.", "The slab holds its electrons so weakly that some spill across the vacuum. So its levels are unreliable, and aren't given as values.", "The slab has no gap, because its faces have states of their own or charge passes between them. Moments or a larger reconstruction could open a gap and lower the energy.", "The surface stress isn't converged with thickness: a thinner slab gives 0.3 N/m."]}, "run_times": {"this_property": ["The learned potential PET-OMat, first guess at the structure, which DFT may not use (8 atoms): 7 s on 4 vCPUs (AMD EPYC).", "The learned potential PET-OMat, screening and relaxations of candidate slabs, 4 runs (at most 128 atoms): from 30 s (1 face) to 3.3 min (13 faces) on 16 vCPUs, summing to 5.3 min.", "r²SCAN single point, 10 runs: from 21 s (40 atoms, 15 k-points, cell with vacuum) to 11 min (96 atoms, 35 k-points, cell with vacuum) on 16 vCPUs (Intel Xeon), summing to 18 min.", "r²SCAN single point, 10 runs: from 13 s (8 atoms, 90 k-points) to 2.2 min (8 atoms, 1,512 k-points) on 4 vCPUs (Intel Xeon), summing to 6.2 min.", "r²SCAN relaxation in a fixed cell, 4 runs (cell with vacuum): from 21 s (24 atoms, 8 k-points, 5 steps) to 59 s (40 atoms, 18 k-points, 8 steps) on 16 vCPUs (Intel Xeon), summing to 2.6 min.", "r²SCAN single point with band energies, 2 runs (40 atoms, cell with vacuum): 53 s (21 k-points, bands at 21 k-points) and 86 s (15 k-points, bands at 26 k-points) on 16 vCPUs (Intel Xeon).", "r²SCAN single point with band energies, 2 runs (8 atoms, bands at 1 k-point): 10 s (75 k-points) and 12 s (64 k-points) on 4 vCPUs (Intel Xeon).", "HSE06 single point, 3 runs: from 14 s (8 atoms, 64 k-points) to 2.3 min (24 atoms, 8 k-points, cell with vacuum) on 16 vCPUs, summing to 3.3 min.", "r²SCAN single point, 6 runs (cell with vacuum): from 49 s (40 atoms, 15 k-points) to 7.8 min (48 atoms, 100 k-points) on 16 vCPUs (Intel Xeon), summing to 21 min.", "r²SCAN relaxation in a fixed cell, 3 runs (cell with vacuum): from 99 s (32 atoms, 9 k-points, 6 steps) to 12 min (48 atoms, 49 k-points, 6 steps) on 16 vCPUs (Intel Xeon), summing to 17 min.", "Together these used 19 vCPU-hours.", "These runs were for 6 cuts of its faces together."]}}